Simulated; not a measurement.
{"formula": "Mg2Pt2Ga", "space_group": "C2/c", "property": "relaxed structure and formation energy", "method": {"name": "r²SCAN", "program": "our DFT code", "known_error": "On alloys and other crystals with few anions or none in our tests, it missed measured formation enthalpies by 0.05 eV per atom and volumes by 1.5% on average. Its competing phases and elements may have used any of our builds. Put on one zero, their energies agreed within 0.13 meV per atom in nine of ten, but about one magnetic run in fifty ended in another state."}, "notes": ["A learned potential took the relaxation's first steps, and DFT finished it. No distortion of lower symmetry was looked for, except any that an order of spins or orbitals brings, so the crystal may be unstable against one.", "The values with spin–orbit coupling rest on a further run, with no atom moved. All the others leave it out. In our tests on six compounds, our DFT code and VASP differed by 0.01 eV per atom on average in the coupling's effect on the formation energy.", "The hull is built from a list of measured and predicted phases of these elements, in the same method. Most of those were relaxed by a learned potential and then loosely by DFT, which in a few left the potential's cell as it was.", "In our tests the cohesive energies of 22 transition metals missed by 0.4 eV per atom on average, and a compound carries its elements' errors in proportion.", "The states at the Fermi level are averaged over about 0.1 eV.", "The formation energy is relative to hcp Mg, fcc Pt and α-Ga."], "structure": {"cell": {"a": 9.65, "b": 5.107, "c": 7.358, "beta": 105}, "sites": [["Mg", "8f", 0.1559, 0.1434, 0.1547], ["Pt", "8f", 0.129, 0.3587, 0.5043], ["Ga", "4e", 0, 0.6652, 0.25]], "relaxed_in": "r²SCAN", "before_relaxation": {"source": "a guess, made by putting other elements into another crystal's structure, and relaxing or resizing it with learned potentials", "space_group": "C2/c", "cell": {"a": 9.639, "b": 5.127, "c": 7.392, "beta": 105.53}, "sites": [["Mg", "8f", 0.1561, 0.1426, 0.1542], ["Pt", "8f", 0.1284, 0.3551, 0.5063], ["Ga", "4e", 0, 0.6572, 0.25]]}}, "values": {"formation_energy_eV_per_atom": -0.806, "energy_above_hull_meV_per_atom": 30, "cohesive_energy_eV_per_atom": 4.33, "band_gap_eV": 0.0, "states_at_fermi_level_per_eV_per_atom": 0.23, "unenhanced_sommerfeld_coefficient_mJ_per_K2_per_mol_of_atoms": 0.54, "density_g_per_cm3": 9.64, "volume_Å3_per_atom": 17.52, "magnetic_order": "none", "formation_energy_with_spin_orbit_eV_per_atom": -0.781, "band_gap_with_spin_orbit_eV": 0.0, "states_at_fermi_level_with_spin_orbit_per_eV_per_atom": 0.23, "dimensions_of_bonding": 3, "is_polar": false, "nearest_neighbours_Å": {"Pt–Ga": 2.45, "Mg–Pt": 2.76}, "neighbours": {"Mg": "6 Pt at 2.76 to 3.01 Å, 4 Ga at 3.04 to 3.23 Å and 3 Mg (2 at 3.24 and 1 at 3.44 Å)", "Pt": "2 Ga at 2.45 and 2.51 Å, 2 Pt at 2.60 and 2.87 Å and 6 Mg at 2.76 to 3.01 Å", "Ga": "4 Pt (2 at 2.45 and 2 at 2.51 Å) and 8 Mg at 3.04 to 3.23 Å [distorted icosahedron]"}, "lowest_mixture_of_other_formulas": [{"formula": "MgPtGa", "space_group": "Pnma", "share_of_atoms": 0.6, "formation_energy_eV_per_atom": -0.782, "structure_is_by_analogy": true}, {"formula": "MgPt", "space_group": "P4/mmm", "share_of_atoms": 0.4, "formation_energy_eV_per_atom": -0.912, "structure_is_by_analogy": true}], "energy_above_that_mixture_meV_per_atom": 28}, "notes_on_the_results": {"notes": ["The crystal lies 30 meV per atom above another structure of this formula, one from Alexandria in space group Immm. That structure has a formation energy of −0.836 eV per atom and 17.3 Å³ per atom, and is listed with 5 atoms in its primitive cell. On its own mesh of k-points, that structure's gap is zero in r²SCAN.", "The relaxed crystal is itself among the listed phases, one built by analogy with a form of Ca₂Pt₂Ga.", "No lower state came from starting with parallel spins.", "Its electrons could fill whole bands, but these overlap the next by at least 0.85 eV."]}, "run_times": {"relaxation_and_ground_state": ["The learned potential PET-MAD, first guess at the structure, which DFT may not use (10 atoms): 15 s on 4 vCPUs (AMD EPYC).", "Our DFT code, r²SCAN single point, 2 runs (10 atoms): 8 s (200 k-points, light settings) and 20 s (72 k-points, spin-polarised) on 4 vCPUs.", "Our DFT code, r²SCAN single point, 3 runs (10 atoms): from 4 s to 11 s (both of those: 200 k-points, spin-polarised, light settings) on 16 vCPUs, summing to 22 s.", "Our DFT code, r²SCAN relaxation, 2 runs (10 atoms): 8 s (240 k-points, 6 steps) and 17 s (480 k-points, 4 steps) on 16 vCPUs (AMD EPYC).", "Our DFT code, r²SCAN single point with band energies (10 atoms, 240 k-points, bands at 369 k-points): 22 s on 16 vCPUs (Intel Xeon).", "Our DFT code, r²SCAN single point with density of states (10 atoms, 108 k-points, 864-point k-mesh for the density of states): 9 s on 16 vCPUs (AMD EPYC).", "Our DFT code, r²SCAN+SOC single point with density of states (10 atoms, 108 k-points, 864-point k-mesh for the density of states): 40 s on 16 vCPUs (Intel Xeon).", "Together these used 34 vCPU-minutes."]}}